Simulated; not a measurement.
{"formula": "InGaO3", "space_group": "P6_3/mmc", "property": "point defect", "of": {"defect": "interstitial H"}, "method": {"name": "r²SCAN supercell at one k-point, searched from several starting structures in PBEsol, corrected for its size, and set against HSE06's band edges, with the energies of the states that are stable or nearly so from a larger supercell of 190 atoms", "program": "VASP 6.6.1, with our DFT code for the band edges and the permittivity, and pydefect 0.10.1 for the correction", "known_error": "Hydrogen's levels were 0.07 eV from measured ones on average in eight semiconductors, though in wide gaps it came out deep where a shallow state is also seen; formation energies were 0.5 eV off for Schottky and Frenkel pairs, nearly all in halides, and a like calculation of neutral oxygen vacancies was 0.8 eV off; those tests had no larger supercell."}, "notes": ["Charges from +1 to −1 were calculated, in a supercell of 90 atoms whose images lie 10.0 Å apart. There, at one mean-value k-point, away from Γ, VASP relaxed 14 defect structures with PBEsol, and then, with r²SCAN, the best at each charge that the defect held. A relaxation stops, often at its first step in the second functional, once it is predicted to gain under 4 meV more in the first or 8 meV in the second, and that gain is counted. One that runs out of steps may have up to 50 meV left. The size correction (after Kumagai and Oba) uses a static permittivity of 9.6 to 16.1 by axis.", "Only its likeliest places were calculated, so a lower one may have been missed. Only the nearest neighbours are listed, so longer bonds may be left out. HSE06 often makes so wide a gap too narrow, by a few tenths of an eV or, in the widest, by over 2 eV, so levels may lie further from one edge or both than is given, and one just inside the true gap may be missed. The edges' error also passes into the formation energies of charged states, and of those with a shallow or localised carrier.", "The remaining notes are on the crystal's structure and ground state.", "The gap of an oxide of Zn, Cd, In or tetravalent Sn in r²SCAN is often half the real one."], "caution": "Some of these results are doubtful; see the notes after them.", "values": {"host_band_gap_eV": 3.28, "stable_charges": [1, 0], "transition_levels": [{"charges": "+1/0", "above_valence_band_eV": 3.25, "below_conduction_band_eV": 0.02, "kind": "shallow donor"}], "formation_energy_with_fermi_level_at_valence_band_top_eV": {"+1": -1.61, "0": 1.64}, "formation_energy_with_fermi_level_in_mid_gap_eV": 0.02, "growth_for_these_energies": {"favours_the_defect": "most", "chemical_potentials_from_elements_at_0_K_eV": {"H": -0.71}, "in_equilibrium_with": ["H₂ gas at 1000 K and 1 bar"]}}, "structure": {"cell": {"a": 3.321, "c": 12.045}, "sites": [["In", "2a", 0, 0, 0], ["Ga", "2c", "1/3", "2/3", 0.25], ["O", "2b", 0, 0, 0.25], ["O", "4f", "1/3", "2/3", 0.0875]], "relaxed_in": "r²SCAN", "starting_structure": "a measured one from the Crystallography Open Database"}, "ground_state": {"method": "r²SCAN", "program": "our DFT code", "energy_above_hull_meV_per_atom": 0, "magnetic_order": "none"}, "notes_on_the_results": {"notes": ["Aligned by the mean electrostatic potential, HSE06's valence-band top lies 0.80 eV below r²SCAN's, and its conduction-band bottom 0.25 eV above r²SCAN's, whose gap is 2.22 eV with the supercell's settings. Unless it is said below, a deep level stays put while those edges move, so its depth changes by that edge's shift.", "With r²SCAN, VASP also relaxed the states that are stable or nearly so in a larger supercell, of 190 atoms whose images lie 13.8 Å apart, and corrected them likewise. That changed their energies by −0.02 eV at +1. The results include those changes, while the structures and any other state's energy are the first cell's. Counting from the valence-band top, the first cell alone gave (+1/0) shallow, about 0.024 eV from the conduction-band bottom by a hydrogen-like model.", "The level (+1/0) is shallow: no deeper state of its electron was found by a search that began in PBEsol, and a hydrogen-like model with a calculated band mass of 0.23 free-electron masses binds it by roughly 0.024 eV.", "At a charge of +1, it has 1 O at 0.96 Å.", "With the Fermi level at the valence-band top, the formation energy is 6.06 eV at a charge of −1. By these runs that charge is never stable, and in a larger cell the defect may not keep it.", "H₂ is taken as no richer than at 1000 K and 1 bar, and all else is at 0 K. Steam and hydrogen's other gaseous compounds are counted only as solids at 0 K, so in a crystal that hydrogen reduces easily the true formation energy is higher. With the Fermi level less than 1.61 eV above the valence-band top its energy is below zero, so it would form until it had pushed the Fermi level back."]}, "run_times": {"this_property": ["Our DFT code, r²SCAN single point (10 atoms, 98 k-points): 6 s on 4 vCPUs (Intel Xeon Platinum 8259CL).", "Our DFT code, HSE06 single point with band energies (10 atoms, 98 k-points, bands at 5 k-points): 22 s on 16 vCPUs (AMD EPYC).", "Our DFT code, r²SCAN single point with band energies (10 atoms, 243 k-points, bands at 4 k-points): 4 s on 4 vCPUs (AMD EPYC 9R05).", "Our DFT code, r²SCAN DFPT Γ-point phonons, permittivity and Born charges with their ground state (10 atoms, 192 k-points, further k-points of its own for the field's response): 4 s on one H100 GPU.", "pydefect, finite-size charge corrections, 15 runs: 2 to 3 s each on 4 vCPUs (AMD EPYC), summing to 40 s.", "Its runs, timed or not, include those on the perfect crystal, and any on an element, but not those behind its hull of competing phases."]}}